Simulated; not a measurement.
{"formula": "Li4CoHfO6", "space_group": "C2", "property": "refractive index and optical absorption", "method": {"name": "r²SCAN+U by independent particles, moved to HSE06's gap, without excitons, local fields, phonons or spin–orbit coupling", "program": "dft", "known_error": "We have no test on magnets, and in our tests on 54 other crystals with direct gaps over 1.2 eV, it missed the refractive index measured below the gap by 3% on average."}, "notes": ["In a magnet one shift for all transitions is crude, and those within an ion's own shell, which colour many such crystals, are missing.", "The onsets share the error of HSE06's gap. In our tests on 44 magnetic insulators of 3d metals, HSE06 missed the measured gap, mostly an edge of absorption, by 0.7 eV on average, and was usually too wide.", "The remaining notes are on the crystal's structure and ground state.", "In our tests on oxides, the gap in r²SCAN with a U missed measured ones by 0.5 eV on average, and was about as often too wide as too narrow.", "r²SCAN+U can choose the wrong magnetic order, or give one to a crystal that really has none."], "structure": {"cell": {"a": 5.087, "b": 8.913, "c": 5.058, "beta": 108.3}, "sites": [["Li", "2a", 0, 0, 0], ["Li", "2a", 0, 0.3217, 0], ["Li", "2a", 0, 0.7044, 0], ["Li", "2b", 0, 0.1734, 0.5], ["Co", "2b", 0, 0.8397, 0.5], ["Hf", "2b", 0, 0.5081, 0.5], ["O", "4c", 0.2208, 0.6844, 0.7324], ["O", "4c", 0.235, 0.8438, 0.2736], ["O", "4c", 0.2291, 0.9882, 0.7297]], "relaxed_in": "r²SCAN+U (U = 2.3 eV on Co)", "starting_structure": "a calculated one from the Open Quantum Materials Database"}, "values": {"refractive_index_at_long_wavelengths": 2.17, "electronic_permittivity": 4.7, "refractive_index_at_589_nm": 2.3, "refractive_index_at_589_nm_by_polarisation": {"perpendicular to the ab plane": 2.21, "at 40° from b": 2.34, "at 40° from a": 2.34}, "birefringence_at_long_wavelengths": 0.107, "birefringence_at_589_nm": 0.135, "abbe_number": 10, "onset_of_direct_absorption_at_1_per_μm_eV": 3.24, "onset_above_band_gap_eV": 0.11, "onset_of_direct_absorption_at_10_per_μm_eV": 3.37, "direct_absorption_at_589_nm_per_μm": 0, "efficiency_of_an_ideal_solar_cell_0.5_μm_thick_by_direct_absorption_percent": 2.6}, "ground_state": {"method": "r²SCAN+U", "program": "dft", "energy_above_hull_meV_per_atom": 42, "magnetic_order": "antiferromagnetic"}, "notes_on_the_results": {"notes": ["Every transition is moved up by 1.15 eV, which makes the least direct gap 3.19 eV, as in HSE06. The band gap in HSE06 is 3.13 eV, and without phonons nothing is absorbed between the two.", "The transition across r²SCAN+U's least direct gap is weak: its Kane energy 2|p|²/m is 0.02 eV, as a mean over polarisations. No transition at that point up to 3.0 eV higher has a mean Kane energy of 1 eV.", "The polarisations' onsets lie close together: their spread, from where one reaches 1 per μm to where all do, is 0.06 eV.", "Up to 10 eV, the mean ε₂, smoothed by 0.1 eV, has peaks of 5.3 at 3.7 eV, 5.4 at 4.7 eV, 2.9 at 6.4 eV and 3.1 at 8.3 eV.", "Sunlight (AM1.5G) offers 1.2 mA/cm² above the band gap of 3.13 eV, of which a film 500 nm thick on a mirror, with no reflection at its front, absorbs 1.0 by direct transitions. With only the radiative loss of a perfect absorber with that gap, a film's efficiency would be 2.6%."]}, "run_times": {"this_property": ["HSE06 single point with band energies (24 atoms, 32 k-points, bands at 7 k-points, spin-polarised): 2.2 min on 16 vCPUs (Intel Xeon).", "r²SCAN+U single point with independent-particle optics (24 atoms, 210 k-points, 167 bands, k·p interpolation between the k-points, spin-polarised): 4.5 min on 16 vCPUs (Intel Xeon).", "r²SCAN+U single point with independent-particle optics (24 atoms, 210 k-points, 1 k-point for the optics, 51 empty bands, spin-polarised): 6.1 min on 16 vCPUs (Intel Xeon).", "Together these used 3.4 vCPU-hours."]}}